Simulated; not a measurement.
{"formula": "Cu3GaGe", "space_group": "Pmmn", "property": "optical response and colour of a metal", "method": {"name": "r²SCAN", "program": "dft", "known_error": "In our tests on 21 metals, its reflectance near 633 nm missed the measured one by 4 percentage points in the median, but by 19 to 28 in copper, TiN and AuAl₂, and in an earlier test by 38 in VN."}, "notes": ["The spectrum is that of independent particles, without local fields or spin–orbit coupling. The free electrons' damping isn't calculated, but taken as 0.1 eV. The transitions between bands are smeared by 0.1 eV, and their lifetimes, which would smooth peaks and dips, are left out.", "A reflectance is a flat surface's at normal incidence, and the colour is that of its mirror reflection in daylight. They and ε are means over polarisations. The film is free-standing and has that mean ε, and the sunlight is AM1.5G. The sphere is far smaller than the wavelength, and a value for a range is a mean over photon energy.", "r²SCAN puts the filled d bands of Cu too high, so any transitions from them begin too low, in a true metal by some tenths of an eV.", "The lowest plasmon is taken as the first energy at which ε₁ rises through zero with an ε₂ under 2, or under 5 if that zero is sharp. The strongest peak of energy loss can lie far higher. Over 8 eV ε₁ often grazes zero, so the plasmon can be many eV wide, and another zero could have counted. Its energy hasn't been tested against measurement."], "values": {"unscreened_plasma_energy_of_free_electrons_eV": 6.74, "least_unscreened_plasma_energy_over_polarisations_eV": 5.93, "polarisation_of_plasmon_and_onset": "along a", "lowest_plasmon_eV": 15.19, "interband_onset_eV": null, "reflectance_percent": {"450 nm": 68, "550 nm": 74, "633 nm": 74, "650 nm": 74}, "permittivity_at_633_nm": {"ε1": -20, "ε2": 24}, "interband_ε2": {"0.5 eV": 75, "0.75 eV": 47, "1 eV": 53, "1.25 eV": 38, "1.5 eV": 34, "2 eV": 22, "3 eV": 8.6, "5 eV": 8.2}, "plasmonic_quality_−ε1/ε2_at_633_nm": 0.83, "colour_CIELAB": {"L*": 89, "a*": -2, "b*": 5, "C*": 5}, "sunlight_absorbed_by_an_opaque_piece_percent": 26, "daylight_through_a_10_nm_film_percent": 19, "width_of_hyperbolic_range_eV": 0.0, "absorption_of_a_small_sphere_in_water_um2_per_um3": {"400 to 700 nm": 15, "700 to 1350 nm": 2.9}, "mean_interband_ε2_from_800_to_2500_nm": 46}, "structure": {"origin_choice": 2, "cell": {"a": 4.019, "b": 5.019, "c": 6.821}, "sites": [["Cu", "2a", 0.25, 0.25, 0.0842], ["Cu", "4e", 0.25, 0.5037, 0.7449], ["Ga", "2b", 0.25, 0.75, 0.1214], ["Ge", "2a", 0.25, 0.25, 0.4345]], "relaxed_in": "r²SCAN", "starting_structure": "a calculated one from the Alexandria database"}, "ground_state": {"method": "r²SCAN", "program": "dft", "energy_above_hull_meV_per_atom": 89, "magnetic_order": "none"}, "notes_on_the_results": {"notes": ["The free electrons' plasma energy is 6.74 eV (7.2 along a, 5.9 along b and 7.0 along c). The plasmon is given for light polarised along a, where the crystal conducts best. With the transitions between bands, the lowest plasmon lies at 15.19 eV, where that polarisation's ε₁ rises through zero and ε₂, with the free electrons' part, is 0.67.", "For light polarised along a, the ε₂ of the transitions between bands is already over 1 at 0.3 eV, the lowest energy that is looked at, so no onset is given. A clear window, in which it stays under 1 just above the plasmon, is looked for only where the plasmon lies under 5 eV.", "At 633 nm, depending on the polarisation, it reflects 73% along a, 76% along b and 73% along c, a contrast of 3 points.", "The absorption of a small sphere of it in water has no strong, clear peak between 0.5 and 5 eV, but rises to 65 μm² per μm³ by 5 eV. The sphere's plasmon needs ε₁ near −3.5 and a small ε₂."]}, "run_times": {"this_property": ["r²SCAN single point with independent-particle optics (10 atoms, 450 k-points, 225-point k-mesh for the optics, 130 bands, k·p interpolation between the k-points): 2.5 min on 4 vCPUs (Intel Xeon)."]}}